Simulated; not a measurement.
{"formula": "AlPO4", "space_group": "P6_3mc", "property": "electric field gradients and quadrupole couplings", "method": {"name": "r²SCAN", "program": "dft", "known_error": "In our tests on 74 crystals, 83 quadrupole couplings of various elements lay typically 10% from the measured ones, and within 25% four times in five, though small ones can be far off."}, "notes": ["The gradients are for atoms at rest. Vzz is the tensor's principal value of largest size. A coupling is the size of eQVzz/h, for the isotope's tabulated quadrupole moment Q (Stone, IAEA, INDC(NDS)-0833, 2021). A site's number counts its element's sites in the structure's order.", "The remaining notes are on the crystal's structure and ground state.", "The gap in r²SCAN is typically 20 to 30% too narrow, by our tests."], "caution": "The crystal's structure or ground state is in some doubt; see the notes after the results.", "structure": {"cell": {"a": 5.299, "c": 8.641}, "sites": [["Al", "2b", "1/3", "2/3", 0], ["P", "2b", "1/3", "2/3", 0.3753], ["O", "2b", "1/3", "2/3", 0.1996], ["O", "6c", 0.4893, 0.5107, 0.4339]], "relaxed_in": "r²SCAN", "starting_structure": "a calculated one from the Materials Project"}, "values": {"sites": {"Al": {"Vzz_1e21_V_per_m2": 0.02, "asymmetry": 0.0, "Vzz_axis": "along c (towards a neighbouring O)", "isotope": "27Al", "quadrupole_coupling_size_MHz": 0.071, "highest_NQR_line_MHz": 0.021}, "P": {"Vzz_1e21_V_per_m2": 0.0}, "O1": {"Vzz_1e21_V_per_m2": 11.2, "asymmetry": 0.0, "isotope": "17O", "quadrupole_coupling_size_MHz": 6.96, "highest_NQR_line_MHz": 2.09}, "O2": {"Vzz_1e21_V_per_m2": 11.3, "asymmetry": 0.0, "isotope": "17O", "quadrupole_coupling_size_MHz": 6.98, "highest_NQR_line_MHz": 2.09}}}, "ground_state": {"method": "r²SCAN", "program": "dft", "energy_above_hull_meV_per_atom": 25, "magnetic_order": "none"}, "notes_on_the_results": {"notes": ["By Löwdin's projections, Al's p orbital along the axis of Vzz holds 0.35 electrons, and the two across it 0.35 each on average. These counts move charge from anions to cations, so they compare only between sites with like neighbours, and to about 0.03 electron. In our tests an imbalance of under 0.2 electron followed the gradient poorly.", "At P, Vzz is under 0.005 in size, and is counted as zero.", "The remaining notes are on the crystal's structure and ground state.", "The crystal lies 25 meV per atom above another structure of this formula, a measured one (COD 9010367) in space group P3_121."]}, "run_times": {"this_property": ["r²SCAN single point with electric field gradients (12 atoms, 245 k-points): 8 s on 4 vCPUs (AMD EPYC).", "r²SCAN single point (12 atoms, 245 k-points): 11 s on 4 vCPUs (AMD EPYC).", "Together these used 76 vCPU-seconds."]}}